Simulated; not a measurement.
{"material": "amorphous As₄₉Te₃₀Se₂₁", "nominal_atomic_percent": {"As": 49.0, "Se": 21.0, "Te": 30.0}, "how_its_cells_were_made": "A learned potential (a NEP) cooled 6 melts of about 100 atoms (starting temperature 1200 K) at 0.7 K/ps, under 0.3 GPa, and another, PET-MAD, annealed them. VASP, in r²SCAN+rVV10 without spin, then relaxed each glass's atoms and volume at 0 K. The melts were cooled under a load, which was chosen to bring six trial glasses near their measured densities. So fast a quench leaves more disorder than a real glass has, and the composition may really crystallise or unmix.", "cell": "Number 5 of 6. One cell's values scatter about the glass's.", "atoms_in_the_cell": {"As": 48, "Se": 21, "Te": 30}, "structure": {"method": "A learned potential's quench, last relaxed in r²SCAN+rVV10 by our DFT code.", "cubic_cell_side_angstrom": 14.451, "positions_angstrom": {"As": [[7.25, 5.69, 11.94], [4.33, 9.66, 7.64], [6.08, 2.57, 1.94], [2.05, 7.85, 9.71], [11.11, 10.47, 11.85], [5.19, 9.29, 11.12], [13.64, 12.2, 9.88], [4.94, 1.69, 11.94], [5.59, 0.07, 8.58], [7.62, 3.51, 13.14], [10.93, 3.04, 12.3], [11.81, 8.31, 0.76], [10.75, 7.4, 5.32], [12.94, 8.59, 4.96], [1.0, 6.07, 8.28], [14.38, 0.09, 9.48], [1.01, 1.15, 11.46], [2.25, 12.22, 3.17], [13.12, 0.53, 6.68], [13.66, 5.28, 6.0], [3.92, 6.96, 13.95], [8.67, 4.88, 10.05], [0.28, 12.42, 1.72], [4.2, 1.28, 0.95], [0.45, 6.55, 13.32], [2.32, 11.18, 0.92], [10.24, 0.81, 13.18], [3.08, 7.52, 2.77], [9.55, 4.59, 14.35], [13.21, 10.07, 13.24], [0.49, 2.23, 6.99], [6.85, 3.85, 7.14], [1.33, 9.11, 1.93], [8.52, 13.92, 1.75], [12.02, 9.93, 8.27], [9.33, 6.65, 12.92], [13.79, 6.74, 1.11], [2.06, 2.93, 10.02], [7.82, 11.84, 6.62], [2.19, 0.63, 6.08], [9.17, 11.61, 13.02], [5.54, 10.68, 4.1], [7.65, 9.65, 13.27], [11.5, 12.76, 10.99], [10.16, 12.69, 7.01], [8.61, 2.06, 6.72], [7.27, 4.61, 4.79], [0.42, 13.35, 5.97]], "Se": [[2.73, 5.68, 1.16], [5.02, 13.51, 1.42], [8.49, 2.58, 4.31], [2.01, 8.41, 13.44], [0.15, 6.92, 4.48], [7.69, 11.78, 4.24], [13.21, 3.38, 13.08], [11.81, 11.14, 6.15], [5.51, 10.85, 12.94], [10.51, 6.22, 10.8], [0.56, 3.52, 4.97], [5.48, 2.31, 9.63], [6.43, 0.71, 6.45], [1.93, 9.39, 7.83], [9.86, 10.6, 9.04], [7.81, 5.9, 8.07], [0.26, 4.52, 10.06], [7.59, 8.91, 10.96], [1.68, 10.11, 4.19], [5.8, 4.19, 0.13], [4.79, 11.06, 9.58]], "Te": [[6.86, 13.9, 14.14], [6.28, 8.35, 5.0], [7.91, 6.08, 1.36], [10.2, 1.45, 1.24], [12.52, 9.93, 2.71], [8.09, 9.26, 7.09], [7.61, 13.57, 9.99], [4.32, 11.86, 6.18], [5.14, 8.36, 1.39], [10.13, 14.04, 4.61], [11.22, 3.65, 7.36], [12.49, 13.93, 13.13], [11.39, 1.88, 9.91], [12.66, 0.64, 4.11], [13.06, 4.22, 1.04], [11.29, 4.88, 4.74], [11.76, 7.31, 7.83], [0.63, 0.43, 0.83], [4.9, 3.96, 3.79], [0.56, 11.62, 12.03], [1.99, 13.48, 8.2], [3.29, 5.2, 7.37], [9.78, 11.68, 1.09], [8.52, 1.84, 9.92], [2.29, 1.65, 2.67], [3.31, 3.7, 12.22], [13.27, 7.89, 11.77], [9.85, 7.78, 2.45], [4.48, 6.82, 9.37], [3.2, 14.15, 11.61]]}}, "density": {"method": "The volume that VASP's r²SCAN+rVV10 gave after the learned potential's quench.", "known_error": "It was about 4% under the measured density in 32 chalcogenide glasses and films.", "g_per_cm3": 5.0}, "thermal_conductivity": {"method": "Calculated by the harmonic theory of Allen and Feldman, in r²SCAN+rVV10 without spin, by our plane-wave PAW DFT code. That relaxed the cell's atoms again at its volume, to 0.003 eV/Å, and found its force constants by perturbation theory, at 300 eV and Γ. They were interpolated to 4×4×4 wavevectors, with the long-ranged forces of the Born charges. A mode's diffusivity sums its couplings to the others by the heat flux, and we gave that sum's delta function a Gaussian's standard deviation of 0.35 meV, which is four spacings of the lower half of the modes. The modes have Bose–Einstein statistics, and the structure is frozen at every temperature. Anharmonicity, the long free paths of sound waves, any electrons' heat and a film's interfaces are left out.", "known_error": "It usually reads low, and it failed its check on changes. For about 35 chalcogenide glasses and films at room temperature, it gave a median of about 0.75 of the measured value, and 0.6 to 1.15 for eight in ten. Most bulk selenides read about 0.7, as did Ge₂Sb₂Te₅, the best-measured film, while one laboratory's films and two Te-rich glasses mostly read high. It followed the changes among bulk Ge–Ga–Se glasses, but among like tellurides it did worse than assuming none. Other temperatures are unchecked, and many such glasses soften or crystallise below 600 K.", "at_300_k_w_per_m_k": 0.127, "along_x_y_and_z_at_300_k_w_per_m_k": [0.128, 0.124, 0.128], "by_temperature_w_per_m_k": {"100 K": 0.118, "150 K": 0.123, "200 K": 0.125, "250 K": 0.126, "300 K": 0.127, "400 K": 0.127, "500 K": 0.128, "600 K": 0.128}}, "dielectric_response": {"method": "Perturbation theory in r²SCAN+rVV10 by our DFT code, on one shifted k-point, with the ions' part from the harmonic modes at Γ. One soft mode can dominate that part in a cell.", "known_error": "These weren't checked against measurements, and defect levels in a quenched cell's gap can inflate them. In 99 chalcogenide cells the electronic constant was a median 6% above that of a method in VASP, and the static one 9%. In this cell, the program warned that the k-points may be too few for this response.", "electronic_dielectric_constant": 13.1, "static_dielectric_constant": 20.2, "mean_born_charges_e": {"As": 1.04, "Se": -1.45, "Te": -0.65}}, "run_times": ["r²SCAN+rVV10 relaxation, perturbation theory with a field and Allen–Feldman sums in our DFT code (99 atoms): 1,336 s on 16 vCPUs (AMD EPYC)."]}